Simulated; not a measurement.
{"formula": "Ge2WF8", "space_group": "P-1", "property": "infrared spectrum", "method": {"name": "r²SCAN+U+rVV10 (U = 3 eV on W), from the harmonic vibrations at Γ and the Born charges, with those charges from Berry phases, and with the electronic permittivity in HSE06", "program": "dft", "known_error": "In our tests of r²SCAN on 200 measured infrared and Raman lines of 41 crystals, half of the frequencies were within 1.6% and nine in ten within 7%, soft ones worst, but no intensity was compared with a measurement; none of those tests was on a magnet."}, "notes": ["In our tests HSE06's electronic permittivity was 5% below the measured one in MnO, and 7 to 25% below PBEsol+U's in four oxides.", "By symmetry, the optical modes are 15Ag, seen in Raman spectra alone; and 15Au, seen in infrared spectra alone.", "Only a few kinds of bond are examined in naming a mode's motion, so it may also stretch others.", "The lines are at their harmonic, transverse frequencies. Stability away from Γ wasn't calculated. Intensities are areas, averaged over directions and for a mole of the formula as it's written. A relative one has the largest as 100, and is null where symmetry forbids the line. Only the main shares of the kinetic energy are given.", "The values leave out spin–orbit coupling.", "The remaining notes are on the crystal's structure and ground state.", "The magnetic orders were compared without spin–orbit coupling, which is strong on W, and can change which is lowest.", "r²SCAN+U+rVV10 can choose the wrong magnetic order, or give one to a crystal that really has none.", "With a U, an order of the d orbitals can distort a crystal far more than it really does."], "caution": "Some of these results are doubtful; see the notes after them.", "values": {"infrared_active_lines": 15, "strongest_line_cm-1": 458, "its_intensity_km_per_mol": 807, "total_intensity_km_per_mol": 3902, "highest_polar_longitudinal_frequency_cm-1": 644, "lines": [{"frequency_cm-1": 25, "symmetry": "Au", "relative_intensity": 54, "raman_active": false, "kinetic_energy": "Ge 46%, F 38%, W 16%"}, {"frequency_cm-1": 60, "symmetry": "Ag", "relative_intensity": null, "raman_active": true, "kinetic_energy": "F 55%, Ge 45%"}, {"frequency_cm-1": 70, "symmetry": "Au", "relative_intensity": 30, "raman_active": false, "kinetic_energy": "Ge 52%, F 32%, W 16%"}, {"frequency_cm-1": 75, "symmetry": "Ag", "relative_intensity": null, "raman_active": true, "kinetic_energy": "Ge 59%, F 41%"}, {"frequency_cm-1": 113, "symmetry": "Ag", "relative_intensity": null, "raman_active": true, "kinetic_energy": "F 74%, Ge 26%"}, {"frequency_cm-1": 119, "symmetry": "Ag", "relative_intensity": null, "raman_active": true, "kinetic_energy": "F 72%, Ge 28%", "motion": "stretches Ge–F"}, {"frequency_cm-1": 133, "symmetry": "Au", "relative_intensity": 6, "raman_active": false, "kinetic_energy": "F 44%, Ge 37%, W 19%"}, {"frequency_cm-1": 151, "symmetry": "Ag", "relative_intensity": null, "raman_active": true, "kinetic_energy": "F 73%, Ge 27%"}, {"frequency_cm-1": 151, "symmetry": "Au", "relative_intensity": 5, "raman_active": false, "kinetic_energy": "F 75%, W 18%"}, {"frequency_cm-1": 169, "symmetry": "Au", "relative_intensity": 5, "raman_active": false, "kinetic_energy": "F 63%, W 27%"}, {"frequency_cm-1": 171, "symmetry": "Ag", "relative_intensity": null, "raman_active": true, "kinetic_energy": "F 68%, Ge 32%"}, {"frequency_cm-1": 178, "symmetry": "Au", "relative_intensity": 33, "raman_active": false, "kinetic_energy": "F 90%"}, {"frequency_cm-1": 190, "symmetry": "Ag", "relative_intensity": null, "raman_active": true, "kinetic_energy": "F 92%"}, {"frequency_cm-1": 195, "symmetry": "Au", "relative_intensity": 19, "raman_active": false, "kinetic_energy": "F 96%"}, {"frequency_cm-1": 215, "symmetry": "Ag", "relative_intensity": null, "raman_active": true, "kinetic_energy": "F 93%"}, {"frequency_cm-1": 235, "symmetry": "Au", "relative_intensity": 7, "raman_active": false, "kinetic_energy": "F 77%, W 23%"}, {"frequency_cm-1": 257, "symmetry": "Au", "relative_intensity": 12, "raman_active": false, "kinetic_energy": "F 94%"}, {"frequency_cm-1": 267, "symmetry": "Au", "relative_intensity": 5, "raman_active": false, "kinetic_energy": "F 94%"}, {"frequency_cm-1": 270, "symmetry": "Ag", "relative_intensity": null, "raman_active": true, "kinetic_energy": "F 93%"}, {"frequency_cm-1": 296, "symmetry": "Ag", "relative_intensity": null, "raman_active": true, "kinetic_energy": "F 76%, Ge 24%"}, {"frequency_cm-1": 330, "symmetry": "Ag", "relative_intensity": null, "raman_active": true, "kinetic_energy": "F 83%, Ge 17%"}, {"frequency_cm-1": 334, "symmetry": "Au", "relative_intensity": 25, "raman_active": false, "kinetic_energy": "F 68%, Ge 21%"}, {"frequency_cm-1": 417, "symmetry": "Au", "relative_intensity": 91, "raman_active": false, "kinetic_energy": "F 83%", "motion": "stretches W–F and Ge–F"}, {"frequency_cm-1": 452, "symmetry": "Ag", "relative_intensity": null, "raman_active": true, "kinetic_energy": "F 88%", "motion": "stretches Ge–F"}, {"frequency_cm-1": 458, "symmetry": "Au", "relative_intensity": 100, "raman_active": false, "kinetic_energy": "F 82%", "motion": "stretches W–F and Ge–F"}, {"frequency_cm-1": 485, "symmetry": "Ag", "relative_intensity": null, "raman_active": true, "kinetic_energy": "F 95%", "motion": "stretches W–F and Ge–F"}, {"frequency_cm-1": 503, "symmetry": "Au", "relative_intensity": 30, "raman_active": false, "kinetic_energy": "F 85%", "motion": "stretches W–F and Ge–F"}, {"frequency_cm-1": 531, "symmetry": "Ag", "relative_intensity": null, "raman_active": true, "kinetic_energy": "F 99%", "motion": "stretches W–F"}, {"frequency_cm-1": 569, "symmetry": "Au", "relative_intensity": 63, "raman_active": false, "kinetic_energy": "F 83%, W 17%", "motion": "stretches W–F"}, {"frequency_cm-1": 636, "symmetry": "Ag", "relative_intensity": null, "raman_active": true, "kinetic_energy": "F 100%", "motion": "stretches W–F"}]}, "structure": {"cell": {"a": 4.687, "b": 5.586, "c": 7.011, "alpha": 107.67, "beta": 103.78, "gamma": 100.91}, "sites": [["Ge", "2i", 0.1662, 0.6741, 0.3876], ["W", "1a", 0, 0, 0], ["F", "2i", 0.0533, 0.634, 0.8652], ["F", "2i", 0.1185, 0.1458, 0.7975], ["F", "2i", 0.1784, 0.3698, 0.522], ["F", "2i", 0.413, 0.1309, 0.1877]], "relaxed_in": "r²SCAN+U+rVV10 (U = 3 eV on W)", "starting_structure": "a calculated one from the Alexandria database"}, "ground_state": {"method": "r²SCAN+U+rVV10", "program": "dft", "energy_above_hull_meV_per_atom": 37, "magnetic_order": "antiferromagnetic", "kind_of_order_is_decided_in_this_method": false}, "notes_on_the_results": {"notes": ["The second strongest line, at 417 cm⁻¹, is 91% as strong as the strongest, so a small error could make them change places.", "The Born charges, as means over directions and each element's atoms, are 2.79 for Ge, 4.50 for W and −1.26 for F. A line's dipole needn't follow from the mean Born charges, since their principal values run from 3.69 to 5.28 for W and from −2.74 to −0.43 for F.", "The polar mode at 25 cm⁻¹ is so soft that a small error in the forces would move it far.", "The remaining notes are on the crystal's structure and ground state.", "The crystal's relaxation began in space group C2/m with 11 atoms in the primitive cell, and didn't keep that symmetry.", "The magnetic order is undecided, since the lowest states are too close to rank with confidence.", "The gap depends on the order: in r²SCAN+U+rVV10 and on the same k-points, another state, with a net moment of 2.0 μB per formula unit, has a gap that is 0.14 eV narrower.", "The gap in r²SCAN+U+rVV10 may be too narrow, but a U on Mo or W can also open a gap in a crystal that is really a metal."]}, "run_times": {"this_property": ["r²SCAN+U+rVV10 finite-difference Γ-point phonons with their ground state (22 atoms, 60 k-points, spin-polarised): 11 min on 16 vCPUs (AMD EPYC).", "r²SCAN+U+rVV10 single point with Berry-phase polarisation, 34 runs (22 atoms, 80 k-points, spin-polarised): 20 to 55 s each on 16 vCPUs (AMD EPYC), summing to 23 min.", "HSE06 single point (22 atoms, 18 k-points, spin-polarised): 5.7 min on 16 vCPUs (AMD EPYC).", "HSE06 DFPT permittivity and Born charges with their ground state (22 atoms, 18 k-points, further k-points of its own for the field's response, spin-polarised): 6.1 min on 32 vCPUs (AMD EPYC).", "Together these used 14 vCPU-hours."]}}